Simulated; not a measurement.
{"material": "La(111) on CaF₂(110) (fluorite structure)", "family": "metal films on oxides and halides", "design": {"metal": "La(111)", "substrate": "CaF2(110)"}, "interface": "La(111) on CaF₂(110) (fluorite structure)", "metal_structure": "fcc", "model": "A clean film on a clean face, at 0 K. It is strained to a common cell with at least six of its atoms to a layer, and never to a smaller one or a multiple of that, even where the two lattices match, so it usually meets the face at many different sites. The work of adhesion is the work to part them, or twice the metal's surface energy if that is less. The contact angle follows from it by the Young–Dupré equation.", "method": "r²SCAN+rVV10 with PAW at 450 eV, in the DFT code. The learned potential PET-MAD searched for the face's reconstruction and the film's placing, and DFT relaxed the lowest that it found, with the ceramic's lower half held and the film's outer layers rigid. There is no dipole correction. Each material's crystal and surface energy, and an insulator's band edges, were calculated once beforehand, and aren't among this design's timed runs.", "check_against_measurements": {"summary": "The work of adhesion was compared with published wetting, mostly read at second hand (Harding 1970, Ogino 1973, Li 1992, Gladkikh 2015, and others). Nearly all is of liquid drops, whose works were divided by 0.78, the median ratio of the liquids' measured tensions to the calculated surface energies. On 46 pairs, changes were 0.73 J/m² off, against 0.84 for predicting none, but changes of substrate alone were no better than predicting none, and Fe, Co and Ni on silica came out about 1 J/m² too low. So the least change is supported only for a change of metal. A single contact angle, fitted to all pairs, does better, at 0.60. Pairs that reacted in the laboratory were left out, though some are allowed here, such as Ti on MgO. The angle was not scored, and the height and the barrier are unchecked. Three pairs that were found later, on Y₂O₃ and BaTiO₃, were missed by 0.4 to 0.6 J/m², and leave those figures nearly as they are. Only 16 of the listed crystals were compared, so the rest are unchecked, as are films of Sb, Bi and compounds.", "properties": {"work of adhesion": {"bar": "missed, with an error in a change of 0.73 J/m² where at most 0.45 was allowed, and 73% of signs right where 80% were needed", "least_change_taken_as_resolved": "0.8 J/m²"}}, "failed": {"a work of adhesion's change between two substrates": "an error in a change of 0.68 J/m², against a bar of 0.45 and 0.60 for predicting no change"}}, "known_limit": "The work to part is the strained film's, while the metal's surface energy is the unstrained one. The contact angle, the cap on the work of adhesion and any interface energy therefore mix the two, and may be biased where the strain changes the film's area by over 5%, as it does in this cell. The size of that bias wasn't calculated.", "caution": "Some of these results are doubtful; see the notes after them.", "work_of_adhesion_J_per_m2": 0.75, "work_to_part_J_per_m2": 0.75, "work_to_part_before_sides_relax_J_per_m2": 1.2, "work_to_part_by_PET_MAD_J_per_m2": 0.85, "contact_angle_degrees": 97, "metal_surface_energy_J_per_m2": 0.85, "ceramic_surface_energy_mean_of_both_faces_J_per_m2": 0.86, "first_layer_above_highest_ceramic_atom_angstrom": 2.68, "first_layer_to_nearest_ceramic_atom": {"La–F": {"least_angstrom": 2.49, "mean_angstrom": 3.08}, "La–Ca": {"least_angstrom": 3.65, "mean_angstrom": 3.84}}, "area_angstrom2": 124.5, "film_principal_strains": [0.0355, 0.0146], "angle_as_laid_between_film_shortest_in_plane_bond_and_face_shortest_repeat_degrees": 25.2, "k_mesh": [4, 2, 1], "electron_barrier_with_HSE06_edges_eV": 2.23, "ceramic_HSE06_gap_on_its_mesh_eV": 9.53, "barrier_range_over_the_middle_atoms_eV": 0.31, "barrier_definition": "The bulk's HSE06 conduction edge, lined up on the electrostatic potential at the slab's middle atoms, less the slab's r²SCAN+rVV10 Fermi level. The range is the span of those atoms' line-ups. That span is between single sites of a thin, relaxed slab, and isn't the mean's error. In 101 test designs the innermost atoms alone moved the mean by at most about 0.25 eV.", "bulk_HSE06_and_r2SCAN_edges_seconds_on_16_CPUs": 4, "structure_relaxed_by_PET_MAD": {"cell_angstrom": [[3.83, 5.416, 0.0], [-15.319, 10.832, 0.0], [0.0, 0.0, 30.495]], "elements": ["F", "F", "F", "F", "F", "F", "F", "F", "F", "F", "F", "F", "Ca", "Ca", "Ca", "Ca", "Ca", "Ca", "F", "F", "F", "F", "F", "F", "F", "F", "F", "F", "F", "F", "Ca", "Ca", "Ca", "Ca", "Ca", "Ca", "F", "F", "F", "F", "F", "F", "F", "F", "F", "F", "F", "F", "Ca", "Ca", "Ca", "Ca", "Ca", "Ca", "F", "F", "F", "F", "F", "F", "F", "F", "F", "F", "F", "F", "Ca", "Ca", "Ca", "Ca", "Ca", "Ca", "F", "F", "F", "F", "F", "F", "F", "F", "F", "F", "F", "F", "Ca", "Ca", "Ca", "Ca", "Ca", "Ca", "La", "La", "La", "La", "La", "La", "La", "La", "La", "La", "La", "La", "La", "La", "La", "La", "La", "La", "La", "La", "La", "La", "La", "La", "La", "La", "La", "La", "La", "La", "La", "La", "La", "La", "La", "La", "La", "La", "La", "La"], "positions_angstrom": [[-13.404, 9.543, 5.501], [-5.745, 9.543, 5.501], [-9.575, 9.543, 5.501], [-5.745, 4.127, 5.501], [1.915, 4.127, 5.501], [-1.915, 4.127, 5.501], [-9.575, 12.127, 5.5], [-5.745, 6.711, 5.5], [-5.745, 12.127, 5.5], [-1.915, 6.711, 5.5], [-13.404, 12.127, 5.5], [1.915, 6.711, 5.5], [-11.49, 10.835, 5.657], [-7.66, 5.419, 5.657], [-7.66, 10.835, 5.657], [-3.83, 5.419, 5.657], [-0.0, 0.002, 5.657], [-0.0, 5.419, 5.657], [-11.49, 12.195, 7.443], [-7.66, 6.778, 7.443], [-7.66, 12.195, 7.443], [-3.83, 6.778, 7.443], [-0.0, 1.362, 7.443], [-0.0, 6.778, 7.443], [-11.49, 14.891, 7.443], [-7.66, 9.474, 7.443], [-11.49, 9.474, 7.443], [-3.83, 9.474, 7.443], [-0.0, 4.058, 7.443], [-3.83, 4.058, 7.443], [-9.574, 13.542, 7.361], [-5.745, 8.126, 7.361], [-9.574, 8.126, 7.361], [-1.915, 8.126, 7.361], [1.915, 2.71, 7.361], [-1.915, 2.71, 7.361], [-13.404, 9.478, 9.341], [-5.745, 9.478, 9.341], [-9.574, 9.478, 9.341], [-5.745, 4.062, 9.341], [1.915, 4.062, 9.341], [-1.915, 4.062, 9.341], [-9.574, 12.186, 9.341], [-5.745, 6.77, 9.341], [-9.574, 6.77, 9.341], [-1.915, 6.77, 9.341], [-13.404, 12.186, 9.341], [-1.915, 1.354, 9.341], [-11.489, 10.832, 9.342], [-7.66, 5.416, 9.342], [-7.66, 10.832, 9.342], [-3.83, 5.416, 9.342], [0.0, 0.0, 9.342], [-0.0, 5.416, 9.342], [-11.545, 12.17, 11.356], [-7.646, 6.808, 11.317], [-7.697, 12.187, 11.338], [-3.821, 6.794, 11.26], [0.029, 1.349, 11.334], [0.031, 6.778, 11.283], [-11.536, 14.874, 11.322], [-7.659, 9.489, 11.331], [-11.519, 9.464, 11.309], [-3.792, 9.512, 11.357], [0.039, 4.054, 11.336], [-3.819, 4.061, 11.32], [-9.595, 13.522, 11.214], [-5.722, 8.152, 11.204], [-9.579, 8.124, 11.203], [-1.908, 8.126, 11.226], [1.906, 2.701, 11.206], [-1.909, 2.714, 11.197], [-13.449, 9.393, 13.304], [-5.701, 9.513, 13.306], [-9.612, 9.486, 13.278], [-5.685, 4.189, 13.416], [1.908, 4.158, 13.545], [-1.869, 4.032, 13.295], [-9.672, 12.168, 13.358], [-5.632, 6.846, 13.254], [-5.765, 12.235, 13.27], [-1.894, 6.745, 13.19], [-13.438, 12.046, 13.547], [1.905, 6.799, 13.279], [-11.554, 10.762, 13.166], [-7.639, 5.513, 13.181], [-7.662, 10.823, 13.181], [-3.744, 5.462, 13.093], [-0.013, -0.028, 13.137], [-0.02, 5.456, 13.133], [-3.838, 11.762, 16.969], [-5.474, 8.118, 15.43], [-5.897, 13.566, 15.436], [-7.44, 10.585, 17.032], [-9.839, 17.347, 16.229], [-9.663, 13.395, 15.524], [-13.399, 18.898, 15.464], [-13.31, 15.277, 16.185], [-17.075, 20.159, 15.931], [-17.109, 16.948, 16.614], [-7.156, 8.352, 19.139], [-3.623, 9.563, 19.119], [-10.281, 10.754, 18.472], [-6.736, 12.532, 19.123], [-12.92, 12.795, 19.077], [-9.466, 14.431, 18.488], [-15.865, 14.658, 18.84], [-12.581, 16.682, 18.859], [-19.387, 16.977, 18.656], [-15.534, 18.583, 18.737], [-5.517, 10.408, 21.975], [-5.9, 6.617, 21.975], [-8.581, 12.575, 21.975], [-8.964, 8.784, 21.975], [-11.645, 14.741, 21.975], [-12.028, 10.95, 21.975], [-14.709, 16.908, 21.975], [-15.092, 13.116, 21.975], [-17.772, 19.074, 21.975], [-18.156, 15.283, 21.975], [-4.241, 12.214, 24.995], [-4.624, 8.422, 24.995], [-7.304, 14.38, 24.995], [-7.687, 10.589, 24.995], [-10.368, 16.547, 24.995], [-10.751, 12.755, 24.995], [-13.432, 18.713, 24.995], [-13.815, 14.922, 24.995], [-16.496, 20.88, 24.995], [-16.879, 17.088, 24.995]]}, "structure_relaxed_by_DFT": {"cell_angstrom": [[3.83, 5.416, 0.0], [-15.319, 10.832, 0.0], [0.0, 0.0, 30.495]], "elements": ["F", "F", "F", "F", "F", "F", "F", "F", "F", "F", "F", "F", "Ca", "Ca", "Ca", "Ca", "Ca", "Ca", "F", "F", "F", "F", "F", "F", "F", "F", "F", "F", "F", "F", "Ca", "Ca", "Ca", "Ca", "Ca", "Ca", "F", "F", "F", "F", "F", "F", "F", "F", "F", "F", "F", "F", "Ca", "Ca", "Ca", "Ca", "Ca", "Ca", "F", "F", "F", "F", "F", "F", "F", "F", "F", "F", "F", "F", "Ca", "Ca", "Ca", "Ca", "Ca", "Ca", "F", "F", "F", "F", "F", "F", "F", "F", "F", "F", "F", "F", "Ca", "Ca", "Ca", "Ca", "Ca", "Ca", "La", "La", "La", "La", "La", "La", "La", "La", "La", "La", "La", "La", "La", "La", "La", "La", "La", "La", "La", "La", "La", "La", "La", "La", "La", "La", "La", "La", "La", "La", "La", "La", "La", "La", "La", "La", "La", "La", "La", "La"], "positions_angstrom": [[-13.404, 9.543, 5.501], [-5.745, 9.543, 5.501], [-9.575, 9.543, 5.501], [-5.745, 4.127, 5.501], [1.915, 4.127, 5.501], [-1.915, 4.127, 5.501], [-9.575, 12.127, 5.5], [-5.745, 6.711, 5.5], [-5.745, 12.127, 5.5], [-1.915, 6.711, 5.5], [-13.404, 12.127, 5.5], [1.915, 6.711, 5.5], [-11.49, 10.835, 5.657], [-7.66, 5.419, 5.657], [-7.66, 10.835, 5.657], [-3.83, 5.419, 5.657], [-0.0, 0.002, 5.657], [-0.0, 5.419, 5.657], [-11.49, 12.195, 7.443], [-7.66, 6.778, 7.443], [-7.66, 12.195, 7.443], [-3.83, 6.778, 7.443], [-0.0, 1.362, 7.443], [-0.0, 6.778, 7.443], [-11.49, 14.891, 7.443], [-7.66, 9.474, 7.443], [-11.49, 9.474, 7.443], [-3.83, 9.474, 7.443], [-0.0, 4.058, 7.443], [-3.83, 4.058, 7.443], [-9.574, 13.542, 7.361], [-5.745, 8.126, 7.361], [-9.574, 8.126, 7.361], [-1.915, 8.126, 7.361], [1.915, 2.71, 7.361], [-1.915, 2.71, 7.361], [-13.404, 9.478, 9.341], [-5.745, 9.478, 9.341], [-9.574, 9.478, 9.341], [-5.745, 4.062, 9.341], [1.915, 4.062, 9.341], [-1.915, 4.062, 9.341], [-9.574, 12.186, 9.341], [-5.745, 6.77, 9.341], [-9.574, 6.77, 9.341], [-1.915, 6.77, 9.341], [-13.404, 12.186, 9.341], [-1.915, 1.354, 9.341], [-11.489, 10.832, 9.342], [-7.66, 5.416, 9.342], [-7.66, 10.832, 9.342], [-3.83, 5.416, 9.342], [0.0, 0.0, 9.342], [0.0, 5.416, 9.342], [-11.498, 12.178, 11.271], [-7.642, 6.81, 11.244], [-7.672, 12.191, 11.262], [-3.844, 6.802, 11.21], [0.001, 1.349, 11.255], [0.042, 6.783, 11.228], [-11.507, 14.864, 11.261], [-7.651, 9.489, 11.255], [-11.515, 9.475, 11.25], [-3.802, 9.517, 11.268], [0.014, 4.052, 11.279], [-3.803, 4.075, 11.266], [-9.58, 13.525, 11.249], [-5.721, 8.15, 11.235], [-9.574, 8.137, 11.232], [-1.901, 8.142, 11.269], [1.904, 2.686, 11.347], [-1.909, 2.71, 11.247], [-13.408, 9.396, 13.241], [-5.687, 9.506, 13.164], [-9.6, 9.503, 13.14], [-5.706, 4.15, 13.224], [1.905, 4.125, 13.342], [-1.893, 3.996, 13.26], [-9.61, 12.174, 13.219], [-5.656, 6.834, 13.186], [-5.745, 12.25, 13.162], [-1.902, 6.698, 13.016], [-13.42, 12.07, 13.247], [1.91, 6.772, 13.198], [-11.516, 10.81, 13.126], [-7.644, 5.514, 13.129], [-7.627, 10.827, 13.146], [-3.755, 5.459, 13.094], [-0.009, -0.029, 13.082], [-0.036, 5.438, 13.119], [-3.847, 11.524, 17.027], [-5.432, 8.173, 15.332], [-5.902, 13.658, 15.335], [-7.439, 10.545, 16.942], [-9.882, 17.19, 16.202], [-9.558, 13.361, 15.409], [-13.463, 18.814, 15.415], [-13.23, 15.083, 16.125], [-17.148, 19.845, 15.728], [-17.145, 16.789, 16.671], [-7.302, 8.272, 19.076], [-3.807, 9.19, 18.964], [-10.529, 10.702, 18.312], [-6.777, 12.569, 19.064], [-13.127, 12.809, 19.12], [-9.755, 14.443, 18.893], [-15.982, 14.648, 18.862], [-12.733, 16.635, 19.072], [-19.573, 16.61, 18.563], [-15.562, 18.485, 18.886], [-5.632, 10.327, 21.978], [-6.015, 6.536, 21.978], [-8.696, 12.493, 21.978], [-9.078, 8.702, 21.978], [-11.759, 14.66, 21.978], [-12.142, 10.868, 21.978], [-14.823, 16.826, 21.978], [-15.206, 13.035, 21.978], [-17.887, 18.993, 21.978], [-18.27, 15.201, 21.978], [-4.355, 12.132, 24.998], [-4.738, 8.341, 24.998], [-7.419, 14.299, 24.998], [-7.802, 10.507, 24.998], [-10.483, 16.465, 24.998], [-10.866, 12.674, 24.998], [-13.547, 18.632, 24.998], [-13.93, 14.84, 24.998], [-16.61, 20.798, 24.998], [-16.993, 17.007, 24.998]]}, "notes_on_the_results": {"warnings": ["The first layer's atoms have moved sideways against one another by 0.9 Å in rms, so that layer has turned or rearranged under the rest of the film, and the results are for that structure. In PET-MAD this placing takes 0.85 J/m² to part, against a median of 0.84 for all 16."]}, "run_times": ["search of a film's placings with PET-MAD (130 atoms): 135 s on 16 vCPUs (AMD EPYC).", "r²SCAN+rVV10 relaxation of a slab, 5 runs (40 to 130 atoms): 52 to 1,034 s each on 16 vCPUs (AMD EPYC).", "r²SCAN+rVV10 levels of a slab (130 atoms): 430 s on 16 vCPUs (Intel Xeon)."]}